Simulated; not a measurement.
{"series": "on hydroxylated rutile SnO₂(110), with 4.7 terminal OH and 4.7 bridging OH per nm²: GaMe₃ loses one Me after another, the first as it arrives from the gas", "what_changes": "the number of ligands already lost", "about": "These values are gathered from the members' own records, and the series may have further members that aren't given here. A pair of members is compared in the methods that have both. The methods disagree on it if two put it in opposite orders, each by more than any stated margin, and it's otherwise too close to tell if one is within that margin. Signs are counted likewise. A percentage is null where the mean size is within the margin. Agreement between methods doesn't show that they're right.", "quantities": [{"quantity": "the barrier from the lowest earlier minimum on the surface to the saddle, in eV", "methods_and_checks": ["Plane-wave PAW DFT on slabs in the DFT code, with no zero-point terms. A learned potential proposed the structures, r²SCAN+rVV10 converged them, and any other method is a single point on those. This sort of step missed our check against measurements. Against 4 measured apparent activation energies, of silanes with silica's OH and of water with Al–CH₃, with zero-point terms added, r²SCAN+rVV10 was off by 0.27 eV on average (31% of their mean size), and too low in 2. On the same structures the error was 0.26 eV (30%) in HSE06-D3(BJ), 0.28 eV (33%) in rev-vdW-DF2, 0.48 eV (56%) in RPBE. Of 5 differences over 0.3 eV between those cases, r²SCAN+rVV10 had the right sign in 3, and was off by 0.45 eV (55%) on average. One reference was measured in supercritical CO₂, and one is our slope through two measured rates. No barrier of a metal precursor, or on a nitride, was checked. As a rough test of energies, one molecule's ligand exchanges in r²SCAN+rVV10 released this share of a whole cycle's measured heat, which includes the film's condensation: 72% for Al₂O₃. RPBE has no dispersion term, so can put a state that dispersion binds, as it does a large adsorbed molecule, far too high. The methods' agreement is therefore also counted without it."], "members": [{"member": "0", "note": "Its own record lists a doubt.", "r²SCAN+rVV10": 0.44, "HSE06-D3(BJ)": 0.48, "rev-vdW-DF2": 0.38, "RPBE": 0.65}, {"member": "1", "note": "Its own record lists a doubt.", "r²SCAN+rVV10": 1.28, "HSE06-D3(BJ)": 1.36, "rev-vdW-DF2": 1.22, "RPBE": 1.23, "ωB97M-V": 1.48}], "agreement": {"margin": 0.03, "all methods but RPBE": {"on_each_member's_sign": {"agree": 2, "disagree": 0}, "on_each_pair's_order": {"agree": 1, "disagree": 0}}, "all methods": {"on_each_member's_sign": {"agree": 2, "disagree": 0}, "on_each_pair's_order": {"agree": 1, "disagree": 0}}, "HSE06-D3(BJ) against r²SCAN+rVV10": {"on_each_member's_sign": {"agree": 2, "disagree": 0}, "on_each_pair's_order": {"agree": 1, "disagree": 0}, "mean_difference": 0.06, "mean_absolute_difference_as_percent_of_the_mean_size": 7.0, "mean_absolute_difference_in_changes_between_members_as_percent_of_their_mean_size": 4.8}, "rev-vdW-DF2 against r²SCAN+rVV10": {"on_each_member's_sign": {"agree": 2, "disagree": 0}, "on_each_pair's_order": {"agree": 1, "disagree": 0}, "mean_difference": -0.06, "mean_absolute_difference_as_percent_of_the_mean_size": 7.0, "mean_absolute_difference_in_changes_between_members_as_percent_of_their_mean_size": 0.0}, "RPBE against r²SCAN+rVV10": {"on_each_member's_sign": {"agree": 2, "disagree": 0}, "on_each_pair's_order": {"agree": 1, "disagree": 0}, "mean_difference": 0.08, "mean_absolute_difference_as_percent_of_the_mean_size": 15.1, "mean_absolute_difference_in_changes_between_members_as_percent_of_their_mean_size": 31.0}}}, {"quantity": "the largest rise on the whole way from the reactants to the products, any desorption included, in eV", "methods_and_checks": ["Plane-wave PAW DFT on slabs in the DFT code, with no zero-point terms. A learned potential proposed the structures, r²SCAN+rVV10 converged them, and any other method is a single point on those. This sort of step missed our check against measurements. Against 4 measured apparent activation energies, of silanes with silica's OH and of water with Al–CH₃, with zero-point terms added, r²SCAN+rVV10 was off by 0.27 eV on average (31% of their mean size), and too low in 2. On the same structures the error was 0.26 eV (30%) in HSE06-D3(BJ), 0.28 eV (33%) in rev-vdW-DF2, 0.48 eV (56%) in RPBE. Of 5 differences over 0.3 eV between those cases, r²SCAN+rVV10 had the right sign in 3, and was off by 0.45 eV (55%) on average. One reference was measured in supercritical CO₂, and one is our slope through two measured rates. No barrier of a metal precursor, or on a nitride, was checked. As a rough test of energies, one molecule's ligand exchanges in r²SCAN+rVV10 released this share of a whole cycle's measured heat, which includes the film's condensation: 72% for Al₂O₃. RPBE has no dispersion term, so can put a state that dispersion binds, as it does a large adsorbed molecule, far too high. The methods' agreement is therefore also counted without it."], "members": [{"member": "0", "note": "Its own record lists a doubt.", "r²SCAN+rVV10": 0.44, "HSE06-D3(BJ)": 0.48, "rev-vdW-DF2": 0.38, "RPBE": 0.85}, {"member": "1", "note": "Its own record lists a doubt.", "r²SCAN+rVV10": 1.28, "HSE06-D3(BJ)": 1.36, "rev-vdW-DF2": 1.22, "RPBE": 1.23, "ωB97M-V": 1.48}], "agreement": {"margin": 0.03, "all methods but RPBE": {"on_each_member's_sign": {"agree": 2, "disagree": 0}, "on_each_pair's_order": {"agree": 1, "disagree": 0}}, "all methods": {"on_each_member's_sign": {"agree": 2, "disagree": 0}, "on_each_pair's_order": {"agree": 1, "disagree": 0}}, "HSE06-D3(BJ) against r²SCAN+rVV10": {"on_each_member's_sign": {"agree": 2, "disagree": 0}, "on_each_pair's_order": {"agree": 1, "disagree": 0}, "mean_difference": 0.06, "mean_absolute_difference_as_percent_of_the_mean_size": 7.0, "mean_absolute_difference_in_changes_between_members_as_percent_of_their_mean_size": 4.8}, "rev-vdW-DF2 against r²SCAN+rVV10": {"on_each_member's_sign": {"agree": 2, "disagree": 0}, "on_each_pair's_order": {"agree": 1, "disagree": 0}, "mean_difference": -0.06, "mean_absolute_difference_as_percent_of_the_mean_size": 7.0, "mean_absolute_difference_in_changes_between_members_as_percent_of_their_mean_size": 0.0}, "RPBE against r²SCAN+rVV10": {"on_each_member's_sign": {"agree": 2, "disagree": 0}, "on_each_pair's_order": {"agree": 1, "disagree": 0}, "mean_difference": 0.18, "mean_absolute_difference_as_percent_of_the_mean_size": 26.7, "mean_absolute_difference_in_changes_between_members_as_percent_of_their_mean_size": 54.8}}}, {"quantity": "the reaction energy, in eV", "methods_and_checks": ["Plane-wave PAW DFT on slabs in the DFT code, with no zero-point terms. A learned potential proposed the structures, r²SCAN+rVV10 converged them, and any other method is a single point on those. This sort of step missed our check against measurements. Against 4 measured apparent activation energies, of silanes with silica's OH and of water with Al–CH₃, with zero-point terms added, r²SCAN+rVV10 was off by 0.27 eV on average (31% of their mean size), and too low in 2. On the same structures the error was 0.26 eV (30%) in HSE06-D3(BJ), 0.28 eV (33%) in rev-vdW-DF2, 0.48 eV (56%) in RPBE. Of 5 differences over 0.3 eV between those cases, r²SCAN+rVV10 had the right sign in 3, and was off by 0.45 eV (55%) on average. One reference was measured in supercritical CO₂, and one is our slope through two measured rates. No barrier of a metal precursor, or on a nitride, was checked. As a rough test of energies, one molecule's ligand exchanges in r²SCAN+rVV10 released this share of a whole cycle's measured heat, which includes the film's condensation: 72% for Al₂O₃. RPBE has no dispersion term, so can put a state that dispersion binds, as it does a large adsorbed molecule, far too high. The methods' agreement is therefore also counted without it."], "members": [{"member": "0", "note": "Its own record lists a doubt.", "r²SCAN+rVV10": -2.1, "HSE06-D3(BJ)": -2.06, "rev-vdW-DF2": -1.81, "RPBE": -1.15}, {"member": "1", "note": "Its own record lists a doubt.", "r²SCAN+rVV10": 0.28, "HSE06-D3(BJ)": 0.39, "rev-vdW-DF2": 0.18, "RPBE": -0.24, "ωB97M-V": 0.38}], "agreement": {"margin": 0.03, "all methods but RPBE": {"on_each_member's_sign": {"agree": 2, "disagree": 0}, "on_each_pair's_order": {"agree": 1, "disagree": 0}}, "all methods": {"on_each_member's_sign": {"agree": 1, "disagree": 1}, "on_each_pair's_order": {"agree": 1, "disagree": 0}}, "HSE06-D3(BJ) against r²SCAN+rVV10": {"on_each_member's_sign": {"agree": 2, "disagree": 0}, "on_each_pair's_order": {"agree": 1, "disagree": 0}, "mean_difference": 0.075, "mean_absolute_difference_as_percent_of_the_mean_size": 6.3, "mean_absolute_difference_in_changes_between_members_as_percent_of_their_mean_size": 2.9}, "rev-vdW-DF2 against r²SCAN+rVV10": {"on_each_member's_sign": {"agree": 2, "disagree": 0}, "on_each_pair's_order": {"agree": 1, "disagree": 0}, "mean_difference": 0.095, "mean_absolute_difference_as_percent_of_the_mean_size": 16.4, "mean_absolute_difference_in_changes_between_members_as_percent_of_their_mean_size": 16.4}, "RPBE against r²SCAN+rVV10": {"on_each_member's_sign": {"agree": 1, "disagree": 1}, "on_each_pair's_order": {"agree": 1, "disagree": 0}, "mean_difference": 0.215, "mean_absolute_difference_as_percent_of_the_mean_size": 61.8, "mean_absolute_difference_in_changes_between_members_as_percent_of_their_mean_size": 61.8}}}]}